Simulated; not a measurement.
{"formula": "Sr2CoTaO6", "space_group": "Fm-3m", "property": "point defect", "of": {"defect": "Li on Sr's site"}, "method": {"name": "r²SCAN supercell at one k-point, searched from several starting structures in PBEsol, corrected for its size, and set against HSE06's band edges", "program": "VASP 6.6.1, with our DFT code for the band edges and the permittivity, and pydefect 0.10.1 for the correction", "known_error": "Twenty-four acceptors' levels were 0.26 eV from measured ones on average, and mostly too deep; formation energies were 0.5 eV off for Schottky and Frenkel pairs, nearly all in halides, and a like calculation of neutral oxygen vacancies was 0.8 eV off."}, "notes": ["Charges from +1 to −1 were calculated, in a supercell of 60 atoms whose images lie 9.5 Å apart. There, at one mean-value k-point, away from Γ, VASP relaxed nine defect structures with PBEsol, and then, with r²SCAN, the best at each charge that the defect held. A relaxation stops, often at its first step in the second functional, once it is predicted to gain under 4 meV more in the first or 8 meV in the second, and that gain is counted. One that runs out of steps may have up to 50 meV left. The size correction (after Kumagai and Oba) uses a static permittivity of 21.", "Only the nearest neighbours are listed, so longer bonds may be left out. The host's Co may turn high-spin beside a defect, which wasn't sought, so lower states may have been missed. HSE06 may make the gap of a non-magnetic compound of Co far too wide, as it does pyrite's by over 1 eV, so levels may lie nearer one edge or both than is given. The edges' error also passes into the formation energies of charged states, and of those with a shallow or localised carrier.", "The remaining notes are on the crystal's structure and ground state.", "The gap in r²SCAN is typically 20 to 30% too narrow, by our tests."], "caution": "Some of these results are doubtful; see the notes after them.", "values": {"host_band_gap_eV": 3.98, "stable_charges": [-1], "further_charges_may_be_stable": true, "transition_levels": [], "formation_energy_with_fermi_level_at_valence_band_top_eV": {"-1": 3.79}, "formation_energy_with_fermi_level_in_mid_gap_eV": 1.8, "growth_for_these_energies": {"favours_the_defect": "most", "chemical_potentials_from_elements_at_0_K_eV": {"Li": -3.03, "Sr": -5.45}, "in_equilibrium_with": ["O₂ gas at 1000 K and 1 bar", "solid Sr₅Ta₄O₁₅ from the Materials Project", "solid LiCoO₂ from the Materials Project", "solid SrCo₃O₆ (structure by analogy)"]}}, "structure": {"cell": {"a": 7.765}, "sites": [["Sr", "8c", 0.25, 0.25, 0.25], ["Co", "4a", 0, 0, 0], ["Ta", "4b", 0.5, 0.5, 0.5], ["O", "24e", 0.2461, 0, 0]], "relaxed_in": "r²SCAN", "starting_structure": "a calculated one from the Open Quantum Materials Database"}, "ground_state": {"method": "r²SCAN", "program": "our DFT code", "energy_above_hull_meV_per_atom": 0, "magnetic_order": "none"}, "notes_on_the_results": {"notes": ["Aligned by the mean electrostatic potential, HSE06's valence-band top lies 1.56 eV below r²SCAN's, and its conduction-band bottom 0.79 eV above r²SCAN's, whose gap is 1.62 eV with the supercell's settings. These values leave out spin–orbit coupling, which narrows the ground state's gap by 0.03 eV. Unless it is said below, a deep level stays put while those edges move, so its depth changes by that edge's shift.", "It isn't known whether the defect can turn positive.", "At a charge of −1, it has 8 O at 2.20 to 2.95 Å, where Sr had 12 O at 2.75 Å (of which 4 O are now 3.40 to 3.43 Å away), and lies 0.8 Å off the site. At a charge of 0 the defect has the localised hole. 60% of its orbital is on one Co. The Co's 6 bonds to O, of 1.91 Å, shorten by between 0.00 and 0.05 Å.", "The following capture's numbers are only for information, and aren't settled, since the energy of one of its two charges isn't. At a charge of 0 the defect can capture an electron from the conduction-band bottom, which frees 3.57 eV. The atoms then move, by 0.8 amu^½ Å in mass-weighted distance, and give 0.45 eV to phonons, so the emission peaks at 3.12 eV. Of that relaxation, 0.26 eV is the correction for the cell's size, mostly for the ions' polarisation beyond it. The motion and its forces are only those within the cell. By the forces that set off that motion, the phonons' mean energy is 86 meV, and so the Huang–Rhys factor is 5.2. That makes the band 0.46 eV wide at half its height in the cold, and 0.48 eV at 300 K. The two states' parabolas cross 5.4 eV up, which is the classical barrier to capture without light. Any error in HSE06's gap passes into these energies.", "A hole traps itself beside it by 0.41 eV, and in the perfect crystal by 0.30 eV, so the defect hardly binds it, and the energy and levels at a charge of 0 aren't counted.", "These numbers aren't settled, and are only for information. With the Fermi level at the valence-band top, the formation energy came out at 3.38 eV at a charge of 0. A localised carrier's energy is from an orbital of the distorted cell without it, and moves with its band edge from r²SCAN to HSE06. Counted from the valence-band top, the runs put the level (0/−1) at 0.41 eV.", "O₂ is taken as no richer than at 1000 K and 1 bar, and all else is at 0 K. With the Fermi level less than 0.19 eV below the conduction-band bottom its energy is below zero, so it would form until it had pushed the Fermi level back."]}, "run_times": {"this_property": ["Our DFT code, r²SCAN single point (10 atoms, 5×5×5 k-mesh): 5 s on 4 vCPUs (AMD EPYC).", "Our DFT code, HSE06 single point with band energies (10 atoms, 5×5×5 k-mesh, bands at 1 k-point): 11 s on 16 vCPUs (AMD EPYC).", "Our DFT code, r²SCAN single point with band energies (10 atoms, 6×6×6 k-mesh, bands at 4 k-points): 6 s on 4 vCPUs (AMD EPYC).", "Our DFT code, r²SCAN DFPT Γ-point phonons, permittivity and Born charges with their ground state (10 atoms, 5×5×5 k-mesh, further k-points of its own for the field's response): 27 s on 16 vCPUs (AMD EPYC).", "pydefect, finite-size charge corrections, 16 runs: 2 to 4 s each on 4 vCPUs (AMD EPYC), summing to 51 s.", "Its runs, timed or not, include those on the perfect crystal, and any on an element, but not those behind its hull of competing phases."]}}